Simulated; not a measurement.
{"formula": "Fr2NaHoCl6", "space_group": "Fm-3m", "property": "band gap", "method": {"name": "HSE06, without phonons or spin–orbit coupling, but for the values that name the coupling", "program": "our DFT code", "known_error": "In our tests on 19 halides to which it gave over 6 eV, HSE06 was 2 eV narrower than the measured gap on average."}, "notes": ["Real 4f levels can lie within the gap, and absorb light below it.", "The remaining notes are on the crystal's structure and ground state.", "Nearly all the compounds of Fr from which the hull is built are copies of like elements' compounds, so a missing competing phase is likelier than usual.", "Ho is calculated as trivalent, with its 4f electrons held in the core, so their moment and levels are left out. Its PAW file is pslibrary's, regenerated with an added f projector that was set by agreement with VASP.", "The ground state's values with spin–orbit coupling are our DFT code's without it, plus the changes that VASP finds in r²SCAN, since our DFT code can't add it with our PAW files that hold 4f electrons in the core."], "values": {"band_gap_eV": 6.68, "gap_type": "direct", "valence_top_at": "Γ", "conduction_bottom_at": "Γ", "least_direct_gap_eV": 6.68, "band_gap_with_spin_orbit_eV": 6.59, "least_direct_gap_with_spin_orbit_eV": 6.59}, "structure": {"cell": {"a": 10.675}, "sites": [["Fr", "8c", 0.25, 0.25, 0.25], ["Na", "4a", 0, 0, 0], ["Ho", "4b", 0.5, 0.5, 0.5], ["Cl", "24e", 0.2558, 0, 0]], "relaxed_in": "r²SCAN+rVV10", "starting_structure": "a guess, made by putting other elements into another crystal's structure, with its cell estimated from like compounds, by learned potentials and a fit to DFT's volumes"}, "ground_state": {"method": "r²SCAN+rVV10", "program": "our DFT code", "energy_above_hull_meV_per_atom": 0, "band_gap_eV": 5.79, "band_gap_with_spin_orbit_eV": 5.69, "magnetic_order_without_4f_moments": "none"}, "notes_on_the_results": {"notes": ["The gap with spin–orbit coupling is HSE06's, less the 0.09 eV that the coupling takes from the gap in VASP's r²SCAN on this structure. That is only an estimate. The least direct gap with it is estimated in the same way. The coupling can't be added in our DFT code, since our PAW files with 4f electrons in the core are only scalar-relativistic."]}, "run_times": {"this_property": ["Our DFT code, HSE06 single point with band energies (10 atoms, 16 k-points, bands at 2 k-points): 55 s on 16 vCPUs (Intel Xeon)."]}}